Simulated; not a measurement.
{"formula": "C12H9CdN3O4", "space_group": "P-1", "property": "Bader charges", "method": {"name": "r²SCAN+rVV10, with Bader's analysis of the density", "program": "our DFT code", "known_error": "In our tests on over 100 crystals, our DFT code's and VASP's mean charges of an element differed by 0.01 e in the median, and by about 0.3 e at most, in perchlorates, where our DFT code's match a calculation with all the electrons."}, "notes": ["Sites are numbered by element in the order of the structure's list, and are given only where an element's atoms differ by 0.05 e or more.", "A Bader charge is not an oxidation state: in a salt it's usually smaller, and in an alloy it also counts how the atoms share the space.", "Our own script averages the atoms' charges, and gives any maximum of the density on a bond between two like atoms of a non-metal or metalloid to those atoms.", "The remaining notes are on the crystal's structure and ground state.", "The gap in r²SCAN+rVV10 is typically 20 to 30% too narrow, by our tests."], "structure": {"cell": {"a": 7.527, "b": 8.634, "c": 8.75, "alpha": 83.94, "beta": 87.59, "gamma": 89.52}, "sites": [["Cd", "2i", 0.2378, 0.1236, 0.4294], ["C", "2i", 0.0076, 0.9966, 0.7522], ["C", "2i", 0.1198, 0.3825, 0.8351], ["C", "2i", 0.1302, 0.0902, 0.8436], ["C", "2i", 0.1615, 0.5047, 0.7245], ["C", "2i", 0.2248, 0.4318, 0.5962], ["C", "2i", 0.2748, 0.4935, 0.4387], ["C", "2i", 0.3002, 0.6514, 0.3941], ["C", "2i", 0.3031, 1.0037, 0.8785], ["C", "2i", 0.3371, 0.6991, 0.2397], ["C", "2i", 0.327, 0.4329, 0.1898], ["C", "2i", 0.3509, 0.5886, 0.1352], ["C", "2i", 0.4139, 0.956, 0.7412], ["O", "2i", 0.0231, 0.1411, 0.1954], ["O", "2i", 0.0593, 0.935, 0.3669], ["O", "2i", 0.3425, 0.939, 0.6171], ["O", "2i", 0.4242, 0.0704, 0.2331], ["N", "2i", 0.1588, 0.2486, 0.7731], ["N", "2i", 0.2238, 0.2771, 0.6291], ["N", "2i", 0.2889, 0.3868, 0.3372], ["H", "2i", 0.0652, 0.3783, 0.9515], ["H", "2i", 0.0617, 0.105, 0.954], ["H", "2i", 0.1419, 0.6276, 0.7338], ["H", "2i", 0.2899, 0.7352, 0.4779], ["H", "2i", 0.2677, 0.8953, 0.9493], ["H", "2i", 0.3531, 0.8222, 0.2031], ["H", "2i", 0.3356, 0.3407, 0.1146], ["H", "2i", 0.3836, 0.0696, 0.9495], ["H", "2i", 0.3773, 0.6212, 0.0134]], "relaxed_in": "r²SCAN+rVV10", "starting_structure": "a measured one from the Crystallography Open Database"}, "values": {"mean_charges_e": {"Cd": 1.38, "C": 0.48, "O": -1.26, "N": -0.97, "H": 0.1}, "charges_of_unlike_sites_e": {"C1": 1.76, "C2": 0.39, "C3": 0.34, "C4": -0.01, "C5": 0.5, "C6": 0.54, "C7": 0.0, "C8": -0.01, "C9": -0.03, "C10": 0.56, "C11": -0.04, "C12": 1.73, "N1": -0.85, "N2": -0.75, "N3": -1.32, "H1": 0.12, "H2": 0.11, "H3": 0.14, "H4": 0.13, "H5": 0.05, "H6": 0.11, "H7": 0.09, "H8": 0.07, "H9": 0.06}, "mean_basin_volumes_Å3": {"Cd": 15.6, "C": 9.2, "O": 15.9, "N": 12.0, "H": 6.1}}, "ground_state": {"method": "r²SCAN+rVV10", "program": "our DFT code", "energy_above_hull_meV_per_atom": 202, "magnetic_order": "none"}, "run_times": {"this_property": ["Our DFT code, r²SCAN+rVV10 single point with Bader charges (58 atoms, 80 k-points): 44 s on 16 vCPUs (AMD EPYC)."]}}